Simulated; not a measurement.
{"formula": "HfFeCoB2", "space_group": "I-4m2", "property": "magnetic moments under pressure", "method": {"name": "r²SCAN, from cells of slightly less and more volume with the shape and atoms relaxed, at 0 K", "program": "dft", "known_error": "In our tests of r²SCAN on three strongly magnetic metals, the net moment's fall with pressure was within 12% of the measured one in two of them, but three times too small in YFe₂, and in 29 crystals whose d ln m/d ln V was 1 or more, another meta-GGA found no magnetic order in half, and typically differed by a factor of two in the rest."}, "notes": ["The values leave out spin–orbit coupling.", "The remaining notes are on the crystal's structure and ground state.", "r²SCAN puts the magnetic metals Cr, Fe and Co too low in energy beside many of their compounds, so one that has been made can seem unstable, most of all where that element is among its competing phases.", "r²SCAN can give a metal moments that are too large, or that the real one lacks, and can choose the wrong order."], "caution": "The crystal's structure or ground state is in some doubt; see the notes after the results.", "values": {"log_moment_slope_with_log_volume": 2.77, "hydrostatic_bulk_modulus_GPa": 218}, "structure": {"cell": {"a": 3.378, "c": 9.034}, "sites": [["Hf", "2a", 0, 0, 0], ["Fe", "2c", 0, 0.5, 0.25], ["Co", "2d", 0, 0.5, 0.75], ["B", "4e", 0, 0, 0.4007]], "relaxed_in": "r²SCAN", "starting_structure": "a calculated one from the Alexandria database"}, "ground_state": {"method": "r²SCAN", "program": "dft", "energy_above_hull_meV_per_atom": 177, "magnetic_order": "ferromagnetic", "kind_of_order_is_decided_in_this_method": false}, "notes_on_the_results": {"notes": ["With 2% less and more volume (steps of 0.02 in ln V), and the shape and atoms relaxed, in the same magnetic order, the pressure changes by +4.62 and −4.12 GPa, which is a bulk modulus of 218 GPa. Each 1% of volume changes a by 0.31% and c by 0.37%.", "The integral of the spin density's size, which is 0.74 μB per atom, changes by −5.13% when squeezed and by +5.94% when stretched, so d ln m/d ln V is 2.77. The net moment changes by −0.146 and +0.173 μB per formula unit.", "The remaining notes are on the crystal's structure and ground state.", "The magnetic order is undecided, since the lowest states are too close to rank with confidence."]}, "run_times": {"this_property": ["r²SCAN relaxation in a fixed cell, 7 runs (5 atoms, 1,728 k-points, spin-polarised): from 11 s to 33 s (both of those: 1 step) on 16 vCPUs (Intel Xeon), summing to 2.6 min."]}}